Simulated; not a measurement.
{"formula": "C12H14N8S2", "space_group": "C2/c", "property": "electric field gradients and quadrupole couplings", "method": {"name": "r²SCAN+rVV10", "program": "dft", "known_error": "In our tests on 74 crystals, 83 quadrupole couplings of various elements lay typically 10% from the measured ones, and within 25% four times in five, though small ones can be far off."}, "notes": ["The gradients are for atoms at rest. Vzz is the tensor's principal value of largest size. A coupling is the size of eQVzz/h, for the isotope's tabulated quadrupole moment Q (Stone, IAEA, INDC(NDS)-0833, 2021). A site's number counts its element's sites in the structure's order.", "Our tests had no ²H, and no ¹⁴N in a molecule. Where water or a CH₃, NH₃ or NH₄ group turns, a measured coupling is an average, and can be far smaller.", "The remaining notes are on the crystal's structure and ground state.", "In a crystal of molecules, the gap in r²SCAN+rVV10 was typically 35 to 45% narrower than by G₀W₀ in our tests."], "caution": "Some of these results are doubtful; see the notes after them.", "structure": {"cell": {"a": 17.781, "b": 7.473, "c": 13.661, "beta": 128.23}, "sites": [["C", "8f", 0.0023, 0.1065, 0.0851], ["C", "8f", 0.0798, 0.0998, 0.5382], ["C", "8f", 0.0829, -0.0066, 0.6245], ["C", "8f", 0.0891, 0.3777, 0.9647], ["C", "8f", 0.1443, 0.2902, 0.8399], ["C", "8f", 0.1715, 0.0139, 0.2573], ["H", "8f", 0.0033, 0.1883, 0.1515], ["H", "8f", 0.0227, 0.3012, 0.9147], ["H", "8f", 0.0798, 0.507, 0.9926], ["H", "8f", 0.1426, 0.1768, 0.5682], ["H", "8f", 0.1455, 0.3023, 0.0468], ["H", "8f", 0.1952, 0.1518, 0.287], ["H", "8f", 0.2296, 0.0635, 0.7722], ["N", "8f", 0.1159, 0.4091, 0.8852], ["N", "8f", 0.1232, 0.4255, 0.3524], ["N", "8f", 0.1531, 0.4464, 0.2879], ["N", "8f", 0.1675, 0.3794, 0.7778], ["S", "8f", 0.1507, 0.0628, 0.8659]], "relaxed_in": "r²SCAN+rVV10", "starting_structure": "a measured one from the Crystallography Open Database"}, "values": {"sites": {"C1": {"Vzz_1e21_V_per_m2": 2.95, "asymmetry": 0.06}, "C2": {"Vzz_1e21_V_per_m2": 2.87, "asymmetry": 0.16}, "C3": {"Vzz_1e21_V_per_m2": 2.49, "asymmetry": 0.59}, "C4": {"Vzz_1e21_V_per_m2": 4.0, "asymmetry": 0.05}, "C5": {"Vzz_1e21_V_per_m2": -1.34, "asymmetry": 0.27}, "C6": {"Vzz_1e21_V_per_m2": 3.4, "asymmetry": 0.32}, "H1": {"Vzz_1e21_V_per_m2": 2.82, "asymmetry": 0.06, "isotope": "2H", "quadrupole_coupling_size_MHz": 0.195, "highest_NQR_line_MHz": 0.149}, "H2": {"Vzz_1e21_V_per_m2": 2.7, "asymmetry": 0.08, "isotope": "2H", "quadrupole_coupling_size_MHz": 0.186, "highest_NQR_line_MHz": 0.144}, "H3": {"Vzz_1e21_V_per_m2": 2.76, "asymmetry": 0.08, "isotope": "2H", "quadrupole_coupling_size_MHz": 0.191, "highest_NQR_line_MHz": 0.147}, "H4": {"Vzz_1e21_V_per_m2": 2.87, "asymmetry": 0.07, "isotope": "2H", "quadrupole_coupling_size_MHz": 0.198, "highest_NQR_line_MHz": 0.152}, "H5": {"Vzz_1e21_V_per_m2": 2.71, "asymmetry": 0.08, "isotope": "2H", "quadrupole_coupling_size_MHz": 0.187, "highest_NQR_line_MHz": 0.144}, "H6": {"Vzz_1e21_V_per_m2": 2.63, "asymmetry": 0.05, "isotope": "2H", "quadrupole_coupling_size_MHz": 0.182, "highest_NQR_line_MHz": 0.138}, "H7": {"Vzz_1e21_V_per_m2": 2.76, "asymmetry": 0.06, "isotope": "2H", "quadrupole_coupling_size_MHz": 0.19, "highest_NQR_line_MHz": 0.146}, "N1": {"Vzz_1e21_V_per_m2": -6.47, "asymmetry": 0.49, "Vzz_axis": "at 88° to its shortest bond (to N)", "isotope": "14N", "quadrupole_coupling_size_MHz": 3.2, "highest_NQR_line_MHz": 2.79}, "N2": {"Vzz_1e21_V_per_m2": -8.65, "asymmetry": 0.8, "Vzz_axis": "at 44° to its shortest bond (to N)", "isotope": "14N", "quadrupole_coupling_size_MHz": 4.28, "highest_NQR_line_MHz": 4.06}, "N3": {"Vzz_1e21_V_per_m2": -9.27, "asymmetry": 0.42, "Vzz_axis": "at 54° to its shortest bond (to N)", "isotope": "14N", "quadrupole_coupling_size_MHz": 4.58, "highest_NQR_line_MHz": 3.91}, "N4": {"Vzz_1e21_V_per_m2": -8.55, "asymmetry": 0.61, "Vzz_axis": "at 43° to its shortest bond (to C)", "isotope": "14N", "quadrupole_coupling_size_MHz": 4.23, "highest_NQR_line_MHz": 3.82}, "S": {"Vzz_1e21_V_per_m2": -23.7, "asymmetry": 0.82, "isotope": "33S", "quadrupole_coupling_size_MHz": 39.8, "highest_NQR_line_MHz": 22.0}}}, "ground_state": {"method": "r²SCAN+rVV10", "program": "dft", "energy_above_hull_meV_per_atom": 277, "magnetic_order": "none"}, "notes_on_the_results": {"notes": ["By Löwdin's projections, N2's p orbital along the axis of Vzz holds 1.47 electrons, and the two across it 1.06 each on average; N3's p orbital along the axis of Vzz holds 1.48 electrons, and the two across it 1.06 each on average; N4's p orbital along the axis of Vzz holds 1.54 electrons, and the two across it 1.12 each on average. These counts move charge from anions to cations, so they compare only between sites with like neighbours, and to about 0.03 electron. In our tests such counts followed large changes of a gradient, but not always those of about 10%.", "Where the asymmetry is near 1, Vzz's sign and axis say little.", "The remaining notes are on the crystal's structure and ground state.", "Its volume ends 7% smaller than in the measured structure from which it began. The calculation leaves out thermal and zero-point expansion."]}, "run_times": {"this_property": ["r²SCAN+rVV10 single point with electric field gradients (72 atoms, 60 k-points): 24 s on 16 vCPUs (AMD EPYC).", "r²SCAN+rVV10 single point (72 atoms, 60 k-points): 48 s on 16 vCPUs (Intel Xeon).", "Together these used 19 vCPU-minutes."]}}